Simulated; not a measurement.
{"formula": "Rb2Sc2HfS6", "space_group": "C2/m", "property": "refractive index and optical absorption", "method": {"name": "r²SCAN+rVV10 by independent particles, moved to HSE06's gap, without excitons, local fields, phonons or spin–orbit coupling", "program": "dft", "known_error": "In our tests on 54 crystals with direct gaps over 1.2 eV, it missed the refractive index measured below the gap by 3% on average, while Abbe numbers were about a quarter too high, and absorption near the edge was often only half the measured."}, "notes": ["The onsets share the error of HSE06's gap. In our tests on 150 semiconductors to which it gave 1 to 4 eV, HSE06 missed the measured gap by 0.3 eV on average, and was up to about 1 eV too narrow in ionic ones.", "Coordinates of k are in the reciprocal axes of the conventional cell.", "The remaining notes are on the crystal's structure and ground state.", "The gap in r²SCAN+rVV10 is typically 20 to 30% too narrow, by our tests."], "values": {"refractive_index_at_long_wavelengths": 2.29, "electronic_permittivity": 5.24, "refractive_index_at_589_nm": 2.44, "refractive_index_at_589_nm_by_polarisation": {"perpendicular to the ab plane": 2.27, "along a": 2.52, "along b": 2.52}, "birefringence_at_long_wavelengths": 0.185, "birefringence_at_589_nm": 0.257, "abbe_number": 10, "onset_of_direct_absorption_at_1_per_μm_eV": 3.42, "onset_above_band_gap_eV": 0.82, "onset_of_direct_absorption_at_10_per_μm_eV": 3.48, "direct_absorption_at_589_nm_per_μm": 0, "efficiency_of_an_ideal_solar_cell_0.5_μm_thick_by_direct_absorption_percent": 1.2}, "structure": {"cell": {"a": 6.467, "b": 11.2, "c": 8.055, "beta": 105.79}, "sites": [["Rb", "4g", 0, 0.168, 0], ["Sc", "4h", 0, 0.3332, 0.5], ["Hf", "2c", 0, 0, 0.5], ["S", "4i", 0.2677, 0, 0.3177], ["S", "8j", 0.2268, 0.1637, 0.6827]], "relaxed_in": "r²SCAN+rVV10", "starting_structure": "a calculated one from the Alexandria database"}, "ground_state": {"method": "r²SCAN+rVV10", "program": "dft", "energy_above_hull_meV_per_atom": 0, "magnetic_order": "none"}, "notes_on_the_results": {"notes": ["Every transition is moved up by 0.70 eV, which makes the least direct gap 3.23 eV, as in HSE06. The band gap in HSE06 is 2.60 eV, and without phonons nothing is absorbed between the two.", "The transition across r²SCAN+rVV10's least direct gap, at the zone-boundary point k = (0, 1, 0), is forbidden or nearly so: its Kane energy 2|p|²/m is under 0.01 eV. The first transition at that point whose mean Kane energy is 1 eV or more lies 0.54 eV higher.", "Some polarisation reaches 1 per μm at 3.41 eV, and at 3.52 eV all of them do, a spread of 0.10 eV. The first polarisation lies at 4° from a and the last perpendicular to the ab plane, 86° apart.", "Up to 10 eV, the mean ε₂, smoothed by 0.1 eV, has peaks of 9.9 at 4.0 eV and 7.5 at 6.0 eV.", "Sunlight (AM1.5G) offers 5.1 mA/cm² above the band gap of 2.60 eV, of which a film 500 nm thick on a mirror, with no reflection at its front, absorbs 0.6 by direct transitions. With only the radiative loss of a perfect absorber with that gap, a film's efficiency would be 1.2%. With so indirect a gap a real film also absorbs with a phonon's help, as silicon does, and could be far more efficient.", "Spin–orbit coupling, which is left out, narrows the band gap by 0.05 eV, but hardly changes the least direct one."]}, "run_times": {"this_property": ["HSE06 single point with band energies (11 atoms, 36 k-points, bands at 5 k-points): 16 s on 16 vCPUs (Intel Xeon).", "r²SCAN+rVV10 single point with independent-particle optics (11 atoms, 63 k-points, 118 bands, k·p interpolation between the k-points): 53 s on 4 vCPUs (AMD EPYC).", "r²SCAN+rVV10 single point with independent-particle optics (11 atoms, 63 k-points, 1 k-point for the optics, 38 empty bands): 23 s on 4 vCPUs (AMD EPYC).", "Together these used 9.3 vCPU-minutes."]}}